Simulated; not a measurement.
{"formula": "SOCl2", "space_group": "P2_1/c", "property": "orbital make-up of the electronic states", "method": {"name": "r²SCAN+rVV10, with Löwdin's projections of the states", "program": "our DFT code", "known_error": "In our tests on 61 crystals, our DFT code and VASP agreed within 0.05 eV on a centre and 1 point on a share nine times in ten, but another choice of orbitals often changes a share by 10 to 60% of itself, and typically moves a centre by 0.1 eV, or by 0.3 for an early metal's d and 0.7 for a metal's p."}, "notes": ["Our DFT code projects the states on free atoms' orbitals, made orthogonal by Löwdin's method, and our own script averages over energy, so counts and shares are approximate.", "A shell's centre is the mean energy of the middle 80% of its filled states, over all its element's atoms, and its marks are the means around their 10% and 90% points. Its count includes its share of the bonds, so a formally empty shell has one too.", "What a shell has below the lowest energy that is counted, as in the 2s bands of N, O and F, is left out, so its count can be short.", "Energies are from the valence-band top, and states are counted down to −12 eV. A shell may have gaps between its marks, so its centre is a mean and needn't be a level. Weight in a distant band can pull a mark far out, and the centre too.", "The shares of the highest filled and the lowest empty state are means over any states that are degenerate with them. Those within 0.3 eV can differ, since a flatter band nearby can outweigh that state.", "The rest of the states lies in shells that aren't named, such as most elements' outer s, or in no orbital, as between the atoms.", "The remaining notes are on the crystal's structure and ground state.", "In a crystal of molecules, the gap in r²SCAN+rVV10 was typically 35 to 45% narrower than by G₀W₀ in our tests."], "structure": {"cell": {"a": 8.696, "b": 5.747, "c": 7.446, "beta": 100.2}, "sites": [["S", "4e", 0.1621, 0.0576, 0.2582], ["Cl", "4e", 0.2532, 0.7345, 0.9108], ["Cl", "4e", 0.3761, 0.2075, 0.2329], ["O", "4e", 0.0908, 0.2044, 0.3782]], "relaxed_in": "r²SCAN+rVV10", "starting_structure": "a calculated one from the Materials Project"}, "values": {"filled_shells": {"S 3p": {"electrons_per_atom": 2.4, "centre_eV": -4.98, "lower_mark_eV": -6.2, "upper_mark_eV": -1.4}, "Cl 3p": {"electrons_per_atom": 5.2, "centre_eV": -1.58, "lower_mark_eV": -5.0, "upper_mark_eV": -0.3}, "O 2p": {"electrons_per_atom": 4.7, "centre_eV": -3.28, "lower_mark_eV": -5.9, "upper_mark_eV": -0.5}}, "shares_within_0.3_eV_of_the_valence_band_top_percent": {"Cl 3p": 55, "O 2p": 23, "S 3p": 11, "the rest": 11}, "shares_within_0.3_eV_of_the_conduction_band_bottom_percent": {"S 3p": 40, "Cl 3p": 36, "O 2p": 10, "the rest": 13}, "shares_of_the_highest_filled_state_percent": {"Cl 3p": 55, "O 2p": 22, "S 3p": 10, "the rest": 12}, "shares_of_the_lowest_empty_state_percent": {"Cl 3p": 39, "S 3p": 35, "O 2p": 9, "the rest": 16}}, "ground_state": {"method": "r²SCAN+rVV10", "program": "our DFT code", "energy_above_hull_meV_per_atom": 0, "magnetic_order": "none"}, "run_times": {"this_property": ["Our DFT code, r²SCAN+rVV10 single point with density of states (16 atoms, 60 k-points, 560-point k-mesh for the density of states): 28 s on 16 vCPUs (Intel Xeon)."]}}